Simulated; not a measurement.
{"formula": "Ti2FeB2", "space_group": "Cmmm", "property": "relaxed structure and formation energy", "method": {"name": "r²SCAN", "program": "dft", "known_error": "On magnetic metals in our tests, it missed measured formation enthalpies by 0.08 eV per atom and volumes by 2% on average. Its competing phases and elements may have used any of our builds. Put on one zero, their energies agreed within 0.13 meV per atom in nine of ten, but about one magnetic run in fifty ended in another state."}, "notes": ["A learned potential took the relaxation's first steps, and DFT finished it. No distortion of lower symmetry was looked for, except any that an order of spins or orbitals brings, so the crystal may be unstable against one.", "The hull is built from a list of measured and predicted phases of these elements, in the same method. Most of those were relaxed by a learned potential and then loosely by DFT, which in a few left the potential's cell as it was.", "In our tests the cohesive energies of 22 transition metals missed by 0.4 eV per atom on average, and a compound carries its elements' errors in proportion.", "The states at the Fermi level are averaged over about 0.1 eV.", "The formation energy is relative to ω-Ti (lower in r²SCAN than its usual form), ferromagnetic bcc Fe and α-rhombohedral B.", "r²SCAN puts the magnetic metals Cr, Fe and Co too low in energy beside many of their compounds, so one that has been made can seem unstable, most of all where that element is among its competing phases. In our tests, the formation energies of CoSb, Co₂P, Zr₂Co, HfCo₂, FeGe, FeSi and Cr₃Si lay about 0.1 to 0.2 eV per atom above measured ones, but those of Pt's alloys with Cr or Fe (CrPt₃, FePt, FePt₃ and Fe₃Pt) lay about as far below.", "r²SCAN can give a metal moments that are too large, or that the real one lacks, and can choose the wrong order."], "structure": {"cell": {"a": 3.021, "b": 10.93, "c": 3.161}, "sites": [["Ti", "4i", 0, 0.1332, 0], ["Fe", "2c", 0.5, 0, 0.5], ["B", "4j", 0, 0.2929, 0.5]], "relaxed_in": "r²SCAN", "before_relaxation": {"source": "a calculated one from the Open Quantum Materials Database", "space_group": "Cmmm", "cell": {"a": 3.009, "b": 10.904, "c": 3.155}, "sites": [["Ti", "4i", 0, 0.1333, 0], ["Fe", "2c", 0.5, 0, 0.5], ["B", "4j", 0, 0.2933, 0.5]]}}, "values": {"formation_energy_eV_per_atom": -0.727, "energy_above_hull_meV_per_atom": 34, "cohesive_energy_eV_per_atom": 6.01, "band_gap_eV": 0.0, "states_at_fermi_level_per_eV_per_atom": 0.43, "unenhanced_sommerfeld_coefficient_mJ_per_K2_per_mol_of_atoms": 1.01, "density_g_per_cm3": 5.51, "volume_Å3_per_atom": 10.44, "magnetic_order": "antiferromagnetic", "kind_of_order_is_decided_in_this_method": true, "net_moment_μB_per_formula_unit": 0.0, "dimensions_of_bonding": 3, "is_polar": false, "nearest_neighbours_Å": {"B–B": 1.78, "Fe–B": 2.26, "Ti–B": 2.33}, "neighbours": {"Ti": "6 B (4 at 2.33 and 2 at 2.35 Å), 4 Fe at 2.63 Å and 7 Ti at 2.91 to 3.16 Å", "Fe": "2 B at 2.26 Å (180° apart) and 8 Ti at 2.63 Å", "B": "2 B at 1.78 Å (116° apart), 1 Fe at 2.26 Å and 6 Ti (4 at 2.33 and 2 at 2.35 Å)"}, "shortest_distances_of_other_pairs_Å": {"Fe–Fe": 3.02}, "lowest_mixture_of_other_formulas": [{"formula": "TiB2", "space_group": "P6/mmm", "share_of_atoms": 0.6, "formation_energy_eV_per_atom": -1.115, "structure_is_from": "the Materials Project"}, {"formula": "TiFe", "space_group": "Pm-3m", "share_of_atoms": 0.4, "formation_energy_eV_per_atom": -0.228, "structure_is_from": "the Materials Project"}], "energy_above_that_mixture_meV_per_atom": 34}, "notes_on_the_results": {"notes": ["Another structure of this formula, one from Alexandria in space group P4/mbm, lies 18 meV per atom below the crystal. That structure has a formation energy of −0.745 eV per atom and 10.2 Å³ per atom, and is listed with 10 atoms in its primitive cell. On its own mesh of k-points, that structure's gap is zero in r²SCAN."]}, "run_times": {"relaxation_and_ground_state": ["The learned potential PET-OMat, first guess at the structure, which DFT may not use (5 atoms): 9 s on 4 vCPUs (Intel Xeon).", "r²SCAN single point, 9 runs: from 7 s (5 atoms, 576 k-points, light settings) to 54 s (5 atoms, 1,728 k-points, spin-polarised) on 4 vCPUs (Intel Xeon), summing to 3.6 min.", "r²SCAN single point, 10 runs (spin-polarised): from 4 s (10 atoms, 288 k-points, light settings) to 35 s (20 atoms, 440 k-points) on 16 vCPUs, summing to 2.3 min.", "r²SCAN relaxation, 7 runs (spin-polarised): from 9 s (10 atoms, 324 k-points, 8 steps) to 37 s (20 atoms, 192 k-points, 6 steps) on 16 vCPUs, summing to 2.0 min.", "r²SCAN single point, 2 runs (5 atoms, spin-polarised, light settings): 26 s (576 k-points) and 28 s (540 k-points) on 4 vCPUs (Intel Xeon).", "r²SCAN single point with band energies (10 atoms, 864 k-points, bands at 372 k-points, spin-polarised): 20 s on 16 vCPUs (Intel Xeon).", "Together these used 93 vCPU-minutes."]}}